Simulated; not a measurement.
{"formula": "Tl2P2S6", "space_group": "Immm", "property": "Seebeck coefficient against doping and temperature", "of": {"carriers": "electrons"}, "method": {"name": "Boltzmann equation at a constant relaxation time, on HSE06's bands with spin–orbit coupling, as our own script fitted them to its levels and r²SCAN's", "program": "The DFT code and BoltzTraP2 26.3.1", "known_error": "In our only tests with gaps over 1 eV in r²SCAN, on three oxides and TiCoSb, whose gaps reach 2.2 eV, it fell short of all 14 measured coefficients, typically by a third."}, "notes": ["BoltzTraP2 interpolated the bands from 199 k-points that symmetry leaves distinct, and misses further points near the edges by about 1 meV.", "Each mass is that of one parabolic band with as many electrons and the same conductivity or Seebeck coefficient.", "The values without an axis are for grains of all orientations side by side.", "While one sign of carrier conducts, the coefficient depends on how the relaxation time changes with energy, and not on its length. The second set of values has scattering in proportion to the density of states, which in doped crystals missed measurements by more, nearly always falling short, and sometimes had the wrong sign.", "The highest power factor is sought among the dopings of 10¹⁷ to 10²¹ per cm³ that give the coefficient the carriers' own sign, and leave the Fermi level within 0.5 eV of the gap.", "Doping only moves the Fermi level in the static crystal's bands, which is crude at 10²¹ per cm³. Phonon drag and polarons are left out, and whether the crystal can be so doped or so heated isn't calculated.", "The remaining notes are on the crystal's structure and ground state.", "The gap in r²SCAN is typically 20 to 30% too narrow, by our tests."], "structure": {"cell": {"a": 6.982, "b": 8.075, "c": 9.08}, "sites": [["Tl", "4g", 0, 0.2592, 0], ["P", "4i", 0, 0, 0.3374], ["S", "4h", 0, 0.1927, 0.5], ["S", "8m", 0.2406, 0, 0.2227]], "relaxed_in": "r²SCAN", "starting_structure": "a measured one from the Crystallography Open Database"}, "values": {"net_doping_per_cm3": [1e+18, 1e+19, 1e+20, 1e+21], "seebeck_coefficient_microvolt_per_K": {"300 K": [-601, -404, -216, -67], "600 K": [-689, -491, -295, -113], "900 K": [-729, -531, -333, -140]}, "seebeck_coefficient_with_scattering_by_density_of_states_microvolt_per_K": {"300 K": [-529, -333, -153, -47], "600 K": [-637, -439, -247, -89], "900 K": [-693, -495, -299, -121]}, "seebeck_coefficient_by_axis_microvolt_per_K": {"a": {"300 K": [-609, -411, -224, -72], "600 K": [-696, -497, -301, -115], "900 K": [-731, -533, -335, -138]}, "b": {"300 K": [-593, -397, -213, -102], "600 K": [-719, -521, -327, -155], "900 K": [-772, -574, -377, -186]}, "c": {"300 K": [-596, -398, -209, -53], "600 K": [-675, -477, -281, -97], "900 K": [-714, -516, -318, -126]}}, "conductivity_over_relaxation_time_1e18_per_ohm_m_s": {"300 K": [0.028, 0.28, 2.6, 21], "600 K": [0.023, 0.22, 2.2, 19], "900 K": [0.019, 0.19, 1.9, 17]}, "conductivity_over_relaxation_time_by_axis_1e18_per_ohm_m_s": {"a": {"300 K": [0.038, 0.38, 3.7, 31], "600 K": [0.033, 0.33, 3.2, 29], "900 K": [0.029, 0.29, 2.8, 25]}, "b": {"300 K": [0.0071, 0.071, 0.66, 5.8], "600 K": [0.0063, 0.063, 0.62, 6.4], "900 K": [0.0064, 0.064, 0.64, 6.6]}, "c": {"300 K": [0.038, 0.38, 3.6, 24], "600 K": [0.028, 0.28, 2.7, 21], "900 K": [0.023, 0.23, 2.2, 18]}}, "fermi_level_above_the_conduction_band_bottom_eV": {"300 K": [-0.11, -0.06, 0.01, 0.13], "600 K": [-0.29, -0.17, -0.05, 0.12], "900 K": [-0.49, -0.31, -0.13, 0.09]}, "conductivity_mass_in_electron_masses": {"300 K": [1.0, 1.0, 1.1, 1.4], "600 K": [1.2, 1.3, 1.3, 1.5], "900 K": [1.5, 1.5, 1.5, 1.7]}, "seebeck_mass_in_electron_masses": {"300 K": [2.3, 2.3, 2.4, 2.3], "600 K": [2.3, 2.3, 2.3, 2.1], "900 K": [2.1, 2.1, 2.1, 1.8]}, "highest_power_factor_over_relaxation_time_1e10_W_per_m_K2_s": {"300 K": 14, "600 K": 28, "900 K": 35}, "doping_at_that_power_factor_per_cm3": {"300 K": 3e+20, "600 K": 5e+20, "900 K": 6e+20}, "seebeck_coefficient_at_that_power_factor_microvolt_per_K": {"300 K": -150, "600 K": -171, "900 K": -181}, "gap_of_these_bands_eV": 2.73}, "ground_state": {"method": "r²SCAN", "program": "dft", "energy_above_hull_meV_per_atom": 0, "magnetic_order": "none"}, "notes_on_the_results": {"notes": ["The bands are r²SCAN's, corrected by a fit to HSE06's own levels at 42 k-points. Near the edges the fit misses a point that is left out of it by about 8 meV, on average.", "The bands have a gap of 2.73 eV, against a gap of 2.02 eV in r²SCAN with spin–orbit coupling.", "Within 0.3 eV of their bottom, the conduction bands have minima at the zone-boundary point k = (0, 0.5, 0.5) (2 valleys), at the zone-boundary point k = (0, 0, 1) (one valley, 0.04 eV higher) and at the zone-boundary point k = (0, 0, 1) (one valley, 0.14 eV higher). Here k is in the reciprocal axes of the conventional cell. Valleys with a barrier of under 15 meV between them count as one."]}, "run_times": {"this_property": ["r²SCAN+SOC single point with band energies, 6 runs (10 atoms, 45 k-points): from 7 s (bands at 8 k-points) to 29 s (bands at 125 k-points) on 16 vCPUs (AMD EPYC), summing to 83 s.", "Gaussian-process model of a hybrid's correction to the bands, 3 runs: 1 to 2 s each on 4 vCPUs (AMD EPYC), summing to 4 s.", "HSE06+SOC single point with band energies, 2 runs (10 atoms, 3×3×3 k-mesh, light settings): 53 s (bands at 19 k-points) and 57 s (bands at 15 k-points) on 16 vCPUs (AMD EPYC).", "BoltzTraP2, band interpolation and Boltzmann transport (10 atoms, 9 bands, 199 irreducible k-points): 6 s on 4 vCPUs (AMD EPYC).", "BoltzTraP2, band interpolation and search for valleys (10 atoms, 9 bands, 199 irreducible k-points): 2 s on 4 vCPUs (Intel Xeon).", "Together these used 52 vCPU-minutes."]}}